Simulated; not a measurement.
{"formula": "YPdGa", "space_group": "Pnma", "property": "surface energy and work function", "of": {"face": "(0 0 1)", "termination": "Y, with Pd at 0.83 Å beneath it as cut"}, "method": {"name": "r²SCAN on a slab", "program": "dft", "known_error": "In our r²SCAN tests, work functions were 0.2 eV too low on average and up to 0.7 (37 faces of 16 crystals), and five elements' mean surface energies within 21% of measurement; compounds' are untested."}, "notes": ["The surface stress is rough: in our test on one face of a metal, it went from 0.8 to 1.9 N/m with the mesh and the thickness.", "The cut breaks 19.3 Y–Ga (3.08 to 3.10 Å), 19.3 Y–Pd (3.05 to 3.34 Å), 6.4 Pd–Ga (2.59 Å) and 6.4 Y–Y (3.57 Å) bonds per nm², for the two new faces together.", "The slab is bare and stoichiometric. A learned potential (PET-OMat) chose its cut and starting positions, from which r²SCAN relaxed it. A reconstruction may have been missed, and no other thickness was tried."], "caution": "The crystal's structure or ground state is in some doubt; see the notes after the results.", "structure": {"cell": {"a": 6.986, "b": 4.46, "c": 7.548}, "sites": [["Y", "4c", 0.015, 0.25, 0.2018], ["Pd", "4c", 0.2891, 0.25, 0.9085], ["Ga", "4c", 0.1826, 0.25, 0.5796]], "relaxed_in": "r²SCAN", "starting_structure": "a calculated one from the Materials Project", "slab": {"atoms": 24, "thickness_A": 15.1, "surface_cell": {"a": 4.46, "b": 6.99, "gamma": 90.0}}}, "values": {"surface_energy_J_per_m2": 1.56, "work_function_eV": 3.14, "tensile_surface_stress_averaged_over_directions_N_per_m": 1.6, "outer_atoms_move_out_from_slab_middle_A": {"Y": -0.26}}, "ground_state": {"method": "r²SCAN", "program": "dft", "energy_above_hull_meV_per_atom": 0, "magnetic_order": "none"}, "notes_on_the_results": {"notes": ["Another cut of this face gives 1.55 J/m².", "The remaining notes are on the crystal's structure and ground state.", "Learned potentials relaxed some other structures of this formula and put them higher, and DFT didn't calculate them, so one may still be lower."]}, "run_times": {"this_property": ["The learned potential PET-OMat, first guess at the structure, which DFT may not use (12 atoms): 10 s on 4 vCPUs (AMD EPYC).", "The learned potential PET-OMat, screening and relaxations of candidate slabs, 3 runs (at most 112 atoms): from 67 s (1 face) to 5.5 min (13 faces) on 16 vCPUs (AMD EPYC), summing to 7.9 min.", "r²SCAN relaxation in a fixed cell, 6 runs (cell with vacuum): from 29 s (24 atoms, 45 k-points, 5 steps) to 1.9 min (48 atoms, 27 k-points, 6 steps) on 16 vCPUs (AMD EPYC), summing to 5.8 min.", "r²SCAN single point, 10 runs: from 24 s (12 atoms, 936 k-points) to 2.6 min (48 atoms, 52 k-points, cell with vacuum) on 16 vCPUs (AMD EPYC), summing to 8.5 min.", "Together these used 5.9 vCPU-hours.", "These runs were for 6 cuts of its faces together."]}}